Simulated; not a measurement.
{"formula": "Tb4Bi3", "space_group": "I-43d", "property": "orbital make-up of the electronic states", "method": {"name": "r²SCAN+rVV10, with Löwdin's projections of the states", "program": "our DFT code", "known_error": "In our tests on 61 crystals, our DFT code and VASP agreed within 0.05 eV on a centre and 1 point on a share nine times in ten, but another choice of orbitals often changes a share by 10 to 60% of itself, and typically moves a centre by 0.1 eV, or by 0.3 for an early metal's d and 0.7 for a metal's p."}, "notes": ["Our DFT code projects the states on free atoms' orbitals, made orthogonal by Löwdin's method, and our own script averages over energy, so counts and shares are approximate.", "A shell's centre is the mean energy of the middle 80% of its filled states, over all its element's atoms, and its marks are the means around their 10% and 90% points. Its count includes its share of the bonds, so a formally empty shell has one too.", "Energies are from the Fermi level, and states are counted down to −17 eV. A shell may have gaps between its marks, so its centre is a mean and needn't be a level. Weight in a distant band can pull a mark far out, and the centre too.", "Densities of states are of both spins, and are converged to about 5%, except beside narrow peaks and in dips. Those at the Fermi level are averaged over about 0.1 eV, so beside a steep edge they take in its tail.", "The rest of the states lies in shells that aren't named, such as most elements' outer s, or in no orbital, as between the atoms. Most metals' empty p shells aren't projected on, so their neighbours' counts and shares take in part of that weight.", "The d shell of Tb is wide enough to take in part of the neighbours' states, so its weight in the filled states and at the Fermi level can be too high.", "These states are calculated without spin–orbit coupling, which would split Bi 6p.", "The remaining notes are on the crystal's structure and ground state.", "Tb is calculated as trivalent, with its 4f electrons held in the core, so their moment and levels are left out. Its PAW file is pslibrary's, regenerated with an added f projector that was set by agreement with VASP.", "The ground state's values with spin–orbit coupling are our DFT code's without it, plus the changes that VASP finds in r²SCAN, since our DFT code can't add it with our PAW files that hold 4f electrons in the core."], "caution": "The crystal's structure or ground state is in some doubt; see the notes after the results.", "structure": {"cell": {"a": 9.352}, "sites": [["Tb", "16c", 0.0731, 0.0731, 0.0731], ["Bi", "12a", 0.375, 0, 0.25]], "relaxed_in": "r²SCAN+rVV10", "starting_structure": "a calculated one from the Materials Project"}, "values": {"filled_shells": {"Tb 5d": {"electrons_per_atom": 2.2, "centre_eV": -2.32, "lower_mark_eV": null, "upper_mark_eV": -0.3}, "Bi 6s": {"electrons_per_atom": 1.6, "centre_eV": -11.47, "lower_mark_eV": -11.9, "upper_mark_eV": -10.7}, "Bi 6p": {"electrons_per_atom": 3.7, "centre_eV": -3.05, "lower_mark_eV": -4.5, "upper_mark_eV": -1.9}}, "states_at_the_fermi_level_per_eV_per_atom": 0.59, "mean_states_per_eV_per_atom_in_ranges_from_the_fermi_level": {"−1.5 to 0 eV": 0.31, "−0.3 to 0 eV": 0.45, "0 to 0.3 eV": 0.71, "0 to 1.5 eV": 0.73}, "shares_at_the_fermi_level_percent": {"Tb 5d": 86, "Bi 6p": 6, "the rest": 7}, "states_at_the_fermi_level_per_eV_per_atom_of_its_element": {"Tb 5d": 0.89, "Bi 6s": 0.007, "Bi 6p": 0.079}}, "ground_state": {"method": "r²SCAN+rVV10", "program": "our DFT code", "energy_above_hull_meV_per_atom": 43, "magnetic_order_without_4f_moments": "ferromagnetic"}, "notes_on_the_results": {"notes": ["Part of Tb 5d lies far down, among the s bands, which pull its lower mark down to −7.3 eV, so that isn't given as a value.", "Within 1.5 eV of the Fermi level the density of states, per eV and atom and averaged over about 0.1 eV, is highest (1.00) at +0.45 eV. It stays above half of that from −0.08 to +0.88 eV. Within 1.5 eV of the Fermi level it is lowest (0.028) at −1.05 eV.", "The remaining notes are on the crystal's structure and ground state.", "DFT often gives a metal weak moments, outside its 4f shells, that the real one lacks, so this one's may not be real."]}, "run_times": {"this_property": ["Our DFT code, r²SCAN+rVV10 single point with density of states (14 atoms, 6×6×6 k-mesh, 10×10×10 k-mesh for the density of states, spin-polarised): 2.3 min on 16 vCPUs (AMD EPYC)."]}}